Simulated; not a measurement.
{"material": "WIr₃ on InP(001)", "family": "metallic compounds on III–V and II–VI semiconductors", "design": {"semiconductor": "InP", "face": "(001)", "contact": "WIr3"}, "name": "WIr₃ on InP(001)", "semiconductor": "InP", "semiconductor_face": "(001)", "contact": "WIr3", "contact_structure": "relaxed from COD 1538094", "contact_space_group": "P6_3/mmc", "spin": "none, so any magnetic order is left out", "terminating_element": null, "segregated_element": null, "method": "Periodic cells of alternating semiconductor and contact, each with two interfaces and its own orientation of the contact, which takes the strain. The learned potential PET-MAD chose each cell's endings and arrangement. Our DFT code then relaxed all but the semiconductor's middle in r²SCAN (PAW, 480 eV). A barrier joins r²SCAN's Fermi level to the bulk's HSE06 band edges through the electrostatic potential in that middle, with spin–orbit coupling in the valence edge. It and the interface energy are means of the cell's two interfaces. The interface energy is against the bulk semiconductor and the strained contact, whose strain energy is the learned potential's, at the chemical potentials given, which are in the middle of any range that is left free, and against the pure element for any added atoms. That with no reservoir has each cell at the potentials that favour it least, of those that the two crystals allow. A relaxation has settled once its forces are under 0.12 eV/Å and the next step promises under 0.03 eV, or once they are under 0.35 eV/Å and two steps have gained under 0.03 eV.", "check_against_measurements": {"summary": "This method failed its comparison with measurements on such contacts. Against 47 published barriers of cleanly laid contacts on III–V crystals, nearly all pure metals and two on an antimony-covered face, it was 0.30 eV off (root mean square), and 0.19 eV too low on average. The difference between two contacts on one crystal was 0.22 eV off, which is worse than the 0.17 eV of predicting none, though the difference between two semiconductors under one metal did beat that. These compounds, the ordered alloys and interface energies are unchecked. So these values are this method's, and aren't known to be a real contact's.", "properties": {}}, "notes": ["with one cell, the barrier is that of the arrangement found, and another search could give a different one", "every interface is clean and at 0 K; the search lets the outer 3 to 4 Å of each crystal mix, which for a reactive metal can take up most or all of the contact, as that may be only 11 Å thick", "the search is short and can miss the lowest arrangement, and the barriers have no image lowering or band bending", "the k-mesh is shifted to leave out the zone's centre, so states at a band's very edge aren't sampled; a negative barrier means that the Fermi level lies in the band, and its size is rough", "VASP supplied the band edges' small steps from the k-mesh to the true extrema, and the spin–orbit shift"], "caution": "Some of these results are doubtful; see the notes after them.", "electron_barrier_eV": 0.31, "hole_barrier_eV": 1.02, "hse06_band_gap_eV": 1.34, "interface_energy_J_per_m2": 0.85, "interface_energy_with_no_reservoir_J_per_m2": 1.28, "values_are": "means over the cells", "cells_without_a_result": 0, "barrier_standard_error_eV": 0.14, "barrier_standard_error_is": "from the difference between a cell's two interfaces", "chemical_potentials_against_the_elements_eV": {"In": -0.38, "P": -0.38, "W": -0.73, "Ir": -0.24}, "cells": [{"contact_face": "(11-20)", "contact_strains_percent": [6.1, -2.2], "area_angstrom2": 87.1, "formula": "In40Ir67P48W20", "electron_barrier_eV": 0.31, "hole_barrier_eV": 1.02, "interface_energy_J_per_m2": 0.85, "rough_electron_barriers_at_the_semiconductors_upper_and_lower_faces_from_the_field_in_its_middle_eV": [0.46, 0.17], "k_mesh": [4, 4, 1], "largest_force_eV_per_angstrom": 0.085, "relaxation_settled": true, "thickest_mixed_layer_angstrom": 1.2, "contact_atoms": 87, "contact_atoms_over_3.6_angstrom_from_the_semiconductors": 50, "structure_from_the_learned_potential": {"lattice_angstrom": [[4.174, 8.349, 0.0], [-8.349, 4.174, 0.0], [0.971, -0.492, 39.934]], "species": ["Ir", "Ir", "Ir", "Ir", "Ir", "Ir", "Ir", "Ir", "W", "W", "W", "W", "Ir", "Ir", "Ir", "Ir", "P", "P", "Ir", "Ir", "Ir", "Ir", "Ir", "Ir", "Ir", "P", "P", "P", "P", "P", "In", "In", "In", "In", "In", "P", "P", "P", "P", "P", "In", "In", "In", "In", "In", "P", "P", "P", "P", "P", "In", "In", "In", "In", "In", "P", "P", "P", "P", "P", "In", "In", "In", "In", "In", "P", "P", "P", "P", "P", "In", "In", "In", "In", "In", "P", "P", "P", "P", "P", "In", "In", "In", "In", "In", "P", "P", "P", "P", "P", "In", "In", "In", "In", "In", "P", "P", "P", "P", "P", "In", "In", "In", "In", "In", "P", "P", "P", "P", "P", "Ir", "Ir", "Ir", "Ir", "Ir", "Ir", "Ir", "Ir", "P", "W", "Ir", "Ir", "Ir", "W", "W", "W", "Ir", "Ir", "Ir", "Ir", "Ir", "Ir", "Ir", "Ir", "Ir", "Ir", "Ir", "W", "W", "Ir", "Ir", "W", "W", "Ir", "Ir", "Ir", "Ir", "Ir", "Ir", "Ir", "Ir", "Ir", "Ir", "W", "W", "Ir", "Ir", "W", "W", "Ir", "Ir", "Ir", "Ir", "Ir", "Ir", "Ir", "Ir", "Ir", "Ir", "W", "W", "Ir", "Ir", "W", "W"], "cartesian_positions_angstrom": [[1.16, 8.974, -15.988], [-0.918, 4.789, -15.964], [-5.1, 6.868, -15.954], [-3.341, 3.362, -15.922], [-1.224, 7.586, -15.882], [-7.491, 5.47, -15.905], [-2.999, 11.062, -15.891], [-5.379, 9.69, -15.873], [-1.143, 2.469, -14.659], [0.806, 6.367, -14.637], [-2.974, 5.92, -14.606], [-0.978, 10.01, -14.568], [1.196, 3.764, -14.591], [-3.365, 8.505, -14.577], [-5.389, 4.4, -14.569], [3.218, 7.951, -14.444], [1.247, 8.938, -13.674], [-3.049, 11.746, -13.436], [-0.988, 4.79, -13.233], [-5.066, 6.821, -13.213], [-7.55, 5.639, -13.162], [-3.283, 2.968, -13.15], [-5.463, 9.675, -13.105], [-0.743, 7.779, -12.971], [-2.672, 9.821, -12.384], [-3.58, 5.162, -12.333], [0.665, 6.006, -12.166], [-0.795, 2.752, -12.119], [-0.449, 9.854, -11.775], [-4.246, 8.268, -11.683], [-6.434, 6.196, -10.757], [-2.065, 6.574, -10.643], [2.456, 6.149, -10.328], [-2.424, 2.175, -10.207], [-2.354, 10.492, -9.863], [2.131, 8.314, -8.941], [-6.288, 8.19, -8.971], [-2.125, 4.369, -8.942], [-6.241, 4.387, -8.845], [-2.064, 8.283, -8.676], [0.072, 8.297, -7.329], [-4.133, 4.236, -7.378], [-4.257, 8.28, -7.374], [0.003, 0.06, -7.366], [-0.031, 4.158, -7.478], [-4.154, 2.102, -5.942], [-4.185, 6.257, -5.856], [-4.185, 10.432, -5.953], [-0.011, 2.126, -5.909], [0.018, 6.199, -5.911], [2.087, 6.262, -4.428], [-2.087, 2.087, -4.428], [-2.087, 6.262, -4.428], [-2.087, 10.436, -4.428], [-6.262, 6.262, -4.428], [2.087, 8.349, -2.952], [-2.087, 4.174, -2.952], [-2.087, 8.349, -2.952], [-6.262, 4.174, -2.952], [2.087, 4.174, -2.952], [-4.174, 8.349, -1.476], [0.0, 0.0, -1.476], [0.0, 4.174, -1.476], [0.0, 8.349, -1.476], [-4.174, 4.174, -1.476], [-4.174, 10.436, 0.0], [0.0, 2.087, 0.0], [0.0, 6.262, 0.0], [-4.174, 2.087, 0.0], [-4.174, 6.262, 0.0], [-2.087, 6.262, 1.476], [-2.087, 10.436, 1.476], [-6.262, 6.262, 1.476], [2.087, 6.262, 1.476], [-2.087, 2.087, 1.476], [-2.087, 8.349, 2.952], [-6.262, 4.174, 2.952], [2.087, 4.174, 2.952], [2.087, 8.349, 2.952], [-2.087, 4.174, 2.952], [0.0, 4.174, 4.428], [0.0, 8.349, 4.428], [-4.174, 4.174, 4.428], [-4.174, 8.349, 4.428], [0.0, 0.0, 4.428], [0.001, 6.25, 5.909], [-4.222, 2.08, 5.898], [-4.121, 6.274, 5.881], [-4.134, 10.433, 5.943], [-0.038, 2.091, 5.92], [-6.233, 6.29, 7.285], [2.098, 6.219, 7.363], [-2.165, 2.142, 7.379], [-2.066, 6.29, 7.418], [-2.062, 10.368, 7.482], [-6.077, 4.242, 8.782], [1.876, 8.336, 8.787], [-2.17, 4.218, 8.886], [-6.159, 8.299, 8.869], [-2.124, 8.288, 9.011], [4.145, 8.371, 9.761], [0.028, 4.198, 10.19], [-4.221, 7.936, 10.59], [-0.054, 8.322, 10.603], [-4.167, 4.551, 10.63], [-3.585, 10.543, 11.48], [-0.519, 2.243, 11.835], [-4.27, 2.233, 11.858], [-1.774, 5.849, 12.02], [1.722, 6.05, 12.056], [-7.774, 4.437, 12.318], [-3.977, 6.35, 12.836], [-0.001, 4.284, 13.005], [-4.48, 9.165, 13.096], [-2.396, 2.789, 13.094], [-2.026, 10.541, 13.132], [-0.24, 7.107, 13.138], [2.153, 8.295, 13.135], [-6.01, 5.367, 13.351], [0.052, 9.465, 14.383], [-4.45, 3.961, 14.412], [-6.202, 7.438, 14.427], [-2.378, 8.121, 14.428], [-0.293, 1.786, 14.412], [-2.023, 5.337, 14.438], [1.819, 5.999, 14.484], [-4.178, 11.479, 14.531], [-4.097, 6.392, 15.736], [-6.538, 5.004, 15.8], [-2.014, 10.571, 15.811], [0.059, 4.268, 15.783], [-4.45, 9.111, 15.836], [-2.34, 2.897, 15.805], [-0.282, 7.061, 15.836], [2.152, 8.464, 15.842], [-0.283, 1.856, 17.15], [1.789, 6.02, 17.198], [-4.456, 3.919, 17.128], [-2.363, 8.107, 17.133], [-2.011, 5.315, 17.166], [0.081, 9.503, 17.151], [-6.194, 7.418, 17.151], [-4.104, 11.592, 17.165], [0.061, 4.273, 18.514], [2.156, 8.467, 18.522], [-2.366, 2.891, 18.526], [-0.28, 7.061, 18.548], [-6.537, 4.969, 18.544], [-4.446, 9.152, 18.562], [-4.114, 6.374, 18.517], [-2.02, 10.544, 18.554], [-4.46, 3.94, 19.892], [-2.372, 8.115, 19.901], [-0.277, 1.846, 19.883], [1.809, 6.019, 19.893], [-6.184, 7.41, 19.896], [-4.102, 11.586, 19.925], [-2.02, 5.331, 19.892], [0.06, 9.503, 19.898], [-4.107, 6.372, 21.245], [-2.028, 10.547, 21.269], [-6.528, 4.979, 21.266], [-4.444, 9.148, 21.285], [-2.364, 2.889, 21.283], [-0.276, 7.07, 21.303], [0.068, 4.287, 21.263], [2.139, 8.463, 21.248], [-0.281, 1.844, 22.614], [1.814, 6.04, 22.626], [-4.44, 3.944, 22.637], [-2.364, 8.11, 22.656], [-2.013, 5.315, 22.632], [0.058, 9.51, 22.657], [-6.188, 7.417, 22.643], [-4.121, 11.591, 22.657]]}, "structure_relaxed_in_r2scan": {"lattice_angstrom": [[4.174, 8.349, 0.0], [-8.349, 4.174, 0.0], [0.975, -0.496, 39.875]], "species": ["Ir", "Ir", "Ir", "Ir", "Ir", "Ir", "Ir", "Ir", "W", "W", "W", "W", "Ir", "Ir", "Ir", "Ir", "P", "P", "Ir", "Ir", "Ir", "Ir", "Ir", "Ir", "Ir", "P", "P", "P", "P", "P", "In", "In", "In", "In", "In", "P", "P", "P", "P", "P", "In", "In", "In", "In", "In", "P", "P", "P", "P", "P", "In", "In", "In", "In", "In", "P", "P", "P", "P", "P", "In", "In", "In", "In", "In", "P", "P", "P", "P", "P", "In", "In", "In", "In", "In", "P", "P", "P", "P", "P", "In", "In", "In", "In", "In", "P", "P", "P", "P", "P", "In", "In", "In", "In", "In", "P", "P", "P", "P", "P", "In", "In", "In", "In", "In", "P", "P", "P", "P", "P", "Ir", "Ir", "Ir", "Ir", "Ir", "Ir", "Ir", "Ir", "P", "W", "Ir", "Ir", "Ir", "W", "W", "W", "Ir", "Ir", "Ir", "Ir", "Ir", "Ir", "Ir", "Ir", "Ir", "Ir", "Ir", "W", "W", "Ir", "Ir", "W", "W", "Ir", "Ir", "Ir", "Ir", "Ir", "Ir", "Ir", "Ir", "Ir", "Ir", "W", "W", "Ir", "Ir", "W", "W", "Ir", "Ir", "Ir", "Ir", "Ir", "Ir", "Ir", "Ir", "Ir", "Ir", "W", "W", "Ir", "Ir", "W", "W"], "cartesian_positions_angstrom": [[1.142, 8.989, -15.967], [-0.933, 4.781, -15.937], [-5.112, 6.886, -15.958], [-3.349, 3.344, -15.909], [-1.224, 7.6, -15.854], [-7.487, 5.505, -15.906], [-2.977, 11.089, -15.904], [-5.42, 9.641, -15.868], [-1.158, 2.433, -14.625], [0.812, 6.376, -14.631], [-3.009, 5.885, -14.611], [-0.99, 10.003, -14.544], [1.165, 3.75, -14.582], [-3.409, 8.485, -14.58], [-5.398, 4.407, -14.56], [3.212, 7.912, -14.444], [1.248, 8.909, -13.648], [-3.067, 11.715, -13.444], [-1.023, 4.791, -13.204], [-5.041, 6.798, -13.218], [-7.519, 5.619, -13.171], [-3.272, 2.993, -13.116], [-5.498, 9.654, -13.08], [-0.747, 7.744, -12.958], [-2.713, 9.777, -12.398], [-3.56, 5.156, -12.269], [0.656, 5.967, -12.158], [-0.776, 2.741, -12.106], [-0.501, 9.848, -11.791], [-4.276, 8.24, -11.62], [-6.398, 6.188, -10.75], [-2.002, 6.586, -10.629], [2.445, 6.167, -10.339], [-2.447, 2.218, -10.23], [-2.334, 10.467, -9.868], [2.121, 8.347, -8.968], [-6.288, 8.196, -8.972], [-2.118, 4.394, -8.945], [-6.234, 4.371, -8.851], [-2.059, 8.274, -8.658], [0.085, 8.309, -7.327], [-4.127, 4.239, -7.382], [-4.257, 8.28, -7.372], [-0.0, 0.069, -7.382], [-0.026, 4.17, -7.471], [-4.154, 2.11, -5.934], [-4.186, 6.259, -5.852], [-4.188, 10.443, -5.955], [-0.01, 2.131, -5.908], [0.018, 6.211, -5.904], [2.087, 6.262, -4.428], [-2.087, 2.087, -4.428], [-2.087, 6.262, -4.428], [-2.087, 10.436, -4.428], [-6.262, 6.262, -4.428], [2.087, 8.349, -2.952], [-2.087, 4.174, -2.952], [-2.087, 8.349, -2.952], [-6.262, 4.174, -2.952], [2.087, 4.174, -2.952], [-4.174, 8.349, -1.476], [0.0, 0.0, -1.476], [0.0, 4.174, -1.476], [0.0, 8.349, -1.476], [-4.174, 4.174, -1.476], [-4.174, 10.436, 0.0], [0.0, 2.087, 0.0], [0.0, 6.262, 0.0], [-4.174, 2.087, 0.0], [-4.174, 6.262, 0.0], [-2.087, 6.262, 1.476], [-2.087, 10.436, 1.476], [-6.262, 6.262, 1.476], [2.087, 6.262, 1.476], [-2.087, 2.087, 1.476], [-2.087, 8.349, 2.952], [-6.262, 4.174, 2.952], [2.087, 4.174, 2.952], [2.087, 8.349, 2.952], [-2.087, 4.174, 2.952], [0.0, 4.174, 4.428], [0.0, 8.349, 4.428], [-4.174, 4.174, 4.428], [-4.174, 8.349, 4.428], [0.0, 0.0, 4.428], [-0.004, 6.251, 5.905], [-4.225, 2.077, 5.895], [-4.119, 6.273, 5.877], [-4.14, 10.435, 5.934], [-0.037, 2.089, 5.917], [-6.229, 6.282, 7.289], [2.096, 6.223, 7.365], [-2.166, 2.127, 7.382], [-2.066, 6.281, 7.429], [-2.072, 10.351, 7.488], [-6.068, 4.23, 8.778], [1.877, 8.332, 8.808], [-2.162, 4.203, 8.9], [-6.152, 8.298, 8.87], [-2.13, 8.275, 9.031], [4.154, 8.385, 9.764], [0.045, 4.194, 10.186], [-4.226, 7.944, 10.61], [-0.059, 8.319, 10.631], [-4.147, 4.574, 10.65], [-3.565, 10.57, 11.47], [-0.504, 2.256, 11.851], [-4.272, 2.218, 11.848], [-1.802, 5.785, 12.02], [1.728, 6.068, 12.04], [-7.788, 4.436, 12.335], [-4.0, 6.357, 12.892], [0.041, 4.293, 13.02], [-4.512, 9.196, 13.083], [-2.402, 2.857, 13.062], [-2.022, 10.586, 13.147], [-0.264, 7.106, 13.115], [2.158, 8.308, 13.17], [-6.034, 5.356, 13.402], [0.05, 9.486, 14.38], [-4.442, 3.969, 14.425], [-6.198, 7.448, 14.433], [-2.361, 8.154, 14.431], [-0.31, 1.823, 14.39], [-2.009, 5.356, 14.429], [1.803, 6.01, 14.471], [-4.193, 11.466, 14.55], [-4.076, 6.429, 15.746], [-6.532, 5.036, 15.806], [-2.027, 10.551, 15.805], [0.045, 4.266, 15.781], [-4.45, 9.11, 15.838], [-2.342, 2.871, 15.792], [-0.273, 7.071, 15.826], [2.142, 8.463, 15.843], [-0.291, 1.847, 17.132], [1.794, 6.028, 17.186], [-4.461, 3.941, 17.101], [-2.365, 8.115, 17.119], [-2.017, 5.314, 17.15], [0.081, 9.516, 17.147], [-6.186, 7.43, 17.123], [-4.098, 11.593, 17.149], [0.06, 4.267, 18.509], [2.169, 8.488, 18.515], [-2.371, 2.895, 18.508], [-0.281, 7.07, 18.538], [-6.542, 4.968, 18.531], [-4.445, 9.168, 18.548], [-4.113, 6.385, 18.511], [-2.017, 10.555, 18.538], [-4.456, 3.941, 19.869], [-2.365, 8.117, 19.883], [-0.277, 1.856, 19.87], [1.807, 6.021, 19.876], [-6.195, 7.416, 19.868], [-4.101, 11.59, 19.904], [-2.021, 5.338, 19.86], [0.063, 9.506, 19.875], [-4.106, 6.367, 21.211], [-2.017, 10.556, 21.246], [-6.53, 4.982, 21.229], [-4.45, 9.154, 21.249], [-2.366, 2.89, 21.243], [-0.276, 7.087, 21.262], [0.065, 4.29, 21.231], [2.132, 8.451, 21.224], [-0.282, 1.823, 22.58], [1.819, 6.043, 22.598], [-4.437, 3.947, 22.614], [-2.372, 8.106, 22.632], [-2.012, 5.337, 22.598], [0.067, 9.519, 22.63], [-6.206, 7.418, 22.615], [-4.117, 11.577, 22.648]]}}], "notes_on_the_results": {"notes": ["in cell 1 the two interfaces together are rich in the semiconductor's anions, as the search could choose among a face's endings and add atoms; a real contact with fewer to draw on could have another barrier", "the search could add or remove atoms at the chemical potentials given, as if from a reservoir, and the interface energy includes what that gained; had the two crystals been their only source, with pure elements left over, the same cells would give 1.28 J/m², or less if those elements reacted in turn"]}, "run_times": ["structure search with the learned potential PET-MAD (175 atoms): 1,879 s on 16 vCPUs (AMD EPYC).", "r²SCAN relaxation in our DFT code (175 atoms): 340 s on 16 vCPUs (AMD EPYC).", "r²SCAN single point in our DFT code (175 atoms): 974 s on 60 vCPUs (Intel Xeon)."]}